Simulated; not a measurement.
{"formula": "CaMg2", "space_group": "I4/mmm", "property": "Bader charges", "method": {"name": "r²SCAN, with Bader's analysis of the density", "program": "our DFT code", "known_error": "In our tests on over 100 crystals, our DFT code's and VASP's mean charges of an element differed by 0.01 e in the median, and by about 0.3 e at most, in perchlorates, where our DFT code's match a calculation with all the electrons."}, "notes": ["A Bader charge is not an oxidation state: in a salt it's usually smaller, and in an alloy it also counts how the atoms share the space.", "Our own script averages the atoms' charges, and gives any maximum of the density on a bond between two like atoms of a non-metal or metalloid to those atoms.", "Electrons between the atoms, as in an electride, count as an atom's unless the density has a maximum there."], "values": {"mean_charges_e": {"Ca": 1.2, "Mg": -0.6}, "mean_basin_volumes_Å3": {"Ca": 18.1, "Mg": 33.2}}, "structure": {"cell": {"a": 3.699, "c": 12.333}, "sites": [["Ca", "2a", 0, 0, 0], ["Mg", "4e", 0, 0, 0.3163]], "relaxed_in": "r²SCAN", "starting_structure": "a calculated one from the Materials Project"}, "ground_state": {"method": "r²SCAN", "program": "our DFT code", "energy_above_hull_meV_per_atom": 75, "magnetic_order": "none"}, "notes_on_the_results": {"notes": ["The remaining notes are on the crystal's structure and ground state.", "The crystal's relaxation began in space group C2/m with 6 atoms in the primitive cell, and ended within 0.03 Å of the higher symmetry of space group I4/mmm.", "The crystal lies 75 meV per atom above another structure of this formula, a measured one (COD 4313238) in space group P6_3/mmc."]}, "run_times": {"this_property": ["Our DFT code, r²SCAN single point with Bader charges (3 atoms, 2,688 k-points): 29 s on 4 vCPUs (Intel Xeon)."]}}